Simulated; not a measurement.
{"film": "amorphous In–Ga oxide (In:Ga = 2:1)", "defect": "two H in an oxygen vacancy", "method": "Plane-wave PAW DFT in VASP 6.6.1, with the potentials In_d, Ga_d_GW, Zn, O and H, at 450 eV, in a periodic amorphous cell of about 72 metal atoms, made self-consistent at the one k-point (¼, ¼, ¼). Each run begins with a rough one in PBEsol, which in a charged cell gives a BRMIX warning, as it starts from neutral atoms. Every run is a single point at a structure that r²SCAN relaxed in our DFT code, in a cell that a learned potential had quenched. A defect's structure is a minimum from a search about one site. It needn't be the lowest there, nor its charge the stable one. The cell has one defect for about 100 O, and a uniform background cancels any charge. Its O are matched to the perfect film's by the least movement, which also names any vacant site, and a distance from the defect is from the nearest of that site and its H. r²SCAN and LAK are meta-GGAs, and HSE06 is a screened hybrid. A quadrupole coupling, as NMR sees it, is C_Q = eQV_zz/h, where V_zz is the largest principal value in size of the electric field gradient at the nucleus, with the atoms at rest and no spin. η is that tensor's asymmetry, from 0 to 1, and near 1 the sign of C_Q means little. Q is 2.85783 for ²H, −25.58 for ¹⁷O, 772 for ¹¹⁵In, 107 for ⁷¹Ga and 122 for ⁶⁷Zn, in mb (Pyykkö, Mol. Phys. 116, 1328, 2018), the last good to 8%. The cores are frozen, so their polarisation is left out. The atoms described are any H, any hydroxyl's O, the nearest metal to any H on metal and, where electrons are trapped, the nearby metal or pair of metals whose spheres gain most s electrons in r²SCAN. Beside an H, those must also match the metals that hold the electrons in our DFT code. If that leaves no O or no metal, the most changed one is added, which is that within 4 Å whose 1s level the defect moves most, up or down. In, Ga and Zn count as bonded to O within 2.65, 2.35 and 2.5 Å, and to H within 2.45, 2.2 and 2.25, and H to O within 1.3.", "film's_making": "The film is modelled by 8 cubic, periodic and stoichiometric cells of 180 atoms, with no surface and no hydrogen of their own. A learned potential cooled each from a melt, at 10 K/ps from 1,900 to 700 K, at no pressure. r²SCAN relaxed the cells to zero pressure, though a cube keeps a shear stress of about 1 GPa, and aged them: it put a vacancy (neutral, and +2) or a proton at each O, or a hydride beside each metal atom, relaxed, undid that and relaxed again, and kept any form that was over 0.04 eV lower with no O–O or metal–metal bond. A wider search can still find lower ones. A sputtered or ALD film isn't made so, and its structure may differ.", "known_errors": "Against PySCF's r²SCAN with all electrons in 11 small molecules, the gradients at In, Ga and Zn were on average 10 to 12% too small with the usual potentials, and 2 to 4% with semicore ones, which free the next s and p shells. With either they were about 4% too small at O, and 3% too large at H. In four cells of amorphous InGaZnO₄, semicore potentials raised In's by 10%, Ga's by 9% and Zn's by 4%. No value here is corrected for that. In five defects' cells with the usual potentials, a cutoff of 600 eV or four k-points moved an element's in r²SCAN by under 1% on average. No larger cell was tried, and no second code has repeated a film.", "lab_check": "Against seven measured couplings of Zn, Ga and O in crystalline oxides and hydroxides, r²SCAN's median miss was 20%, which misses our bar of 15%, LAK's 20% and HSE06's 18%. r²SCAN's were 20 to 26% too small at three Ga, 43% at the one Zn, and up to 17% too large at three O. With semicore potentials, which we tried afterwards, its median miss was 18%. We found none at In or H, or in a film.", "series": "Quadrupole couplings: pairs of H in oxygen vacancies in amorphous In–Ga oxide (In:Ga = 2:1)", "cell": {"name": "cell 5, site 160", "atoms_with_no_defect": "In48 Ga24 O108", "side_Å": 13.2, "film's_density_g/cm³": 6.44}, "charge": "+2", "hydrogen_is": "one H on metal and a hydroxyl", "metals_about_the_vacant_site_in_the_perfect_film": "InGa2", "atoms_within_4_Å_of_the_defect_or_described_below,_by_their_numbers_in_this_cell,_xyz_in_Å": "the vacant site: 0.14 0.23 -0.47; H 179: 0.00 0.00 0.00; H 180: 0.67 -0.85 -3.74; O 168: 1.43 -1.50 -3.89; O 114: -0.47 0.08 -3.36; Ga 64: -1.57 0.69 0.36; Ga 51: 1.01 -1.39 -0.44; O 173: 2.10 -0.11 -1.46; Ga 66: 0.88 -3.16 -3.26; Ga 56: 3.16 -0.77 -3.32; In 40: 1.03 1.49 -2.58; O 158: 0.02 -2.35 -1.67; O 165: 0.06 -2.51 0.94; O 118: -1.99 -0.38 1.84; O 111: 2.70 1.10 -3.86; In 32: -1.74 -1.57 -2.46; O 172: -2.06 1.94 -1.03; Ga 71: -1.73 0.29 -4.74; O 97: -2.66 -0.62 -0.79; O 116: -0.97 -3.22 -3.92; O 157: -1.28 2.28 1.37; O 110: 2.02 2.67 -1.08; In 14: -0.50 -2.80 -6.01; O 128: 0.73 1.04 -6.39; O 101: 3.53 -1.00 -5.35; O 144: -1.67 -0.97 -6.07; In 41: 3.33 1.18 -0.19; O 133: 1.22 -3.82 -5.22; In 7: -0.85 -1.94 2.75; O 117: 2.49 -2.47 0.02; O 152: 3.07 0.19 1.72; O 154: 0.83 -1.72 6.05; In 17: 2.73 0.66 -6.27; O 82: 3.84 -2.47 -2.81; O 136: 0.75 -0.64 3.62; O 171: -3.12 -0.21 -3.60; O 80: 1.14 2.14 3.01; O 78: 0.43 3.02 -3.83; Ga 58: 0.11 2.55 -5.60; In 45: 3.14 -3.04 -5.86; Ga 57: -0.68 2.37 3.07; O 146: 1.96 -4.38 -2.45", "about_this_form": ["The film doesn't go back once this defect is undone, so its changes include a lasting rearrangement."], "nuclei": [{"nucleus": "²H of atom 179", "is": "an H on metal", "neighbours_(and_how_many_O_each_metal_has)": "Ga at 1.75 Å (4 O), Ga at 1.77 Å (4 O); nearest O at 2.56 and 2.69 Å", "C_Q_MHz": {"r²SCAN": 0.073, "LAK": 0.075, "HSE06": 0.076}, "η": {"r²SCAN": 0.08, "LAK": 0.08, "HSE06": 0.08}}, {"nucleus": "²H of atom 180", "is": "a hydroxyl's H", "neighbours_(and_how_many_O_each_metal_has)": "nearest O at 1.014 and 1.52 Å; its O has Ga at 1.86 Å (5 O), Ga at 1.96 Å (6 O)", "C_Q_MHz": {"r²SCAN": 0.157, "LAK": 0.152, "HSE06": 0.157}, "η": {"r²SCAN": 0.17, "LAK": 0.18, "HSE06": 0.17}}, {"nucleus": "¹⁷O of atom 168", "is": "a hydroxyl's O", "neighbours_(and_how_many_O_each_metal_has)": "Ga at 1.86 Å (5 O), Ga at 1.96 Å (6 O); H at 1.014 Å", "from_the_defect_Å": 1.01, "in_the_perfect_film": "Ga at 1.84 Å (5 O), Ga at 1.84 Å (5 O), In at 2.26 Å (6 O)", "moved_from_there_Å": 0.69, "in_the_perfect_film_in_r²SCAN": {"C_Q_MHz": 4.2, "η": 0.74}, "C_Q_MHz": {"r²SCAN": 5.49, "LAK": 5.38, "HSE06": 5.62}, "η": {"r²SCAN": 0.54, "LAK": 0.66, "HSE06": 0.52}}, {"nucleus": "⁷¹Ga of atom 64", "is": "the nearest metal to an H on metal", "neighbours": "O at 1.87, 1.90, 1.93 and 2.06 Å; H at 1.75 Å; nearest metal In at 3.17 Å", "from_the_defect_Å": 1.75, "in_the_perfect_film": "O at 1.85, 1.87, 1.92, 1.92 and 2.24 Å; nearest metal In at 3.17 Å", "moved_from_there_Å": 0.13, "in_the_perfect_film_in_r²SCAN": {"C_Q_MHz": 16.8, "η": 0.47}, "C_Q_MHz": {"r²SCAN": 23.4, "LAK": 23.4, "HSE06": 24.7}, "η": {"r²SCAN": 0.63, "LAK": 0.64, "HSE06": 0.63}}], "other_atoms_within_4_Å": {"columns": "the atom (and its neighbours), its distance from the defect in Å, C_Q in MHz in the perfect film in r²SCAN, the same here in r²SCAN, LAK and HSE06, and η here in r²SCAN", "rows": ["O 114 (In2Ga) 1.52 5.44 3.98 -3.73 4.21 0.99", "Ga 51 (4 O and 1 H, was 5 O) 1.77 -20.1 12.4 12.4 12.8 0.28", "O 173 (In2Ga2) 2.22 2.44 1.53 1.43 1.63 0.88", "Ga 66 (5 O) 2.37 17.8 -20.4 -20.6 -21.3 0.18", "Ga 56 (6 O, was 5 O) 2.52 -23.6 24.0 24.2 24.8 0.19", "In 40 (5 O, was 6 O) 2.61 183 177 174 188 0.86", "O 158 (InGa2, was In2Ga2) 2.64 2.29 4.14 3.94 4.28 0.29", "O 165 (In3Ga) 2.69 -1.71 -1.71 -1.68 -1.73 0.49", "O 118 (InGa2) 2.73 5.18 5.39 5.07 5.63 0.38", "O 111 (In3Ga) 2.82 2.53 -1.56 -1.52 -1.59 0.81", "In 32 (6 O) 2.83 -148 -188 -185 -198 0.59", "O 172 (In2Ga) 2.84 3.90 3.30 2.93 3.56 0.15", "Ga 71 (4 O) 2.84 15.9 14.9 14.8 15.4 0.18", "O 97 (In3Ga) 2.85 2.66 2.19 2.09 2.24 0.39", "O 116 (In2Ga2) 2.89 1.34 -2.74 -2.64 -2.78 0.86", "O 157 (InGa2) 2.95 5.27 5.05 4.61 5.32 0.57", "O 110 (In2Ga) 3.15 5.33 5.15 4.70 5.44 0.81", "In 14 (5 O) 3.21 161 151 149 158 0.05", "O 128 (In2Ga) 3.25 5.48 5.12 4.67 5.42 0.31", "O 101 (In3Ga, was In3) 3.28 4.57 3.11 3.00 3.18 0.80", "O 144 (In2Ga, was In3Ga) 3.31 -3.46 -3.23 -3.00 -3.37 0.77", "In 41 (6 O) 3.34 143 122 120 129 0.12", "O 133 (In3Ga) 3.36 -2.01 -2.11 -2.04 -2.16 0.53", "In 7 (6 O) 3.47 -199 267 265 280 0.60", "O 117 (In2Ga2) 3.51 1.97 2.17 2.09 2.21 0.53", "O 152 (In3Ga) 3.53 -3.48 -3.72 -3.52 -3.83 0.40", "O 154 (In2Ga) 3.53 3.02 2.92 2.63 3.14 0.79", "In 17 (5 O, was 4 O) 3.59 -348 -248 -246 -260 0.93", "O 82 (InGa2, was In2Ga2) 3.68 3.11 -3.32 -3.20 -3.44 0.84", "O 136 (In2Ga2) 3.75 -2.62 -2.95 -2.78 -3.07 0.61", "O 171 (In3Ga) 3.85 3.28 2.62 2.50 2.67 0.97", "O 80 (InGa2) 3.86 5.79 5.69 5.22 5.95 0.48", "O 78 (In2Ga) 3.88 5.98 5.95 5.49 6.23 0.06", "Ga 58 (4 O) 3.91 18.1 21.3 21.2 21.9 0.48", "In 45 (5 O, was 6 O) 3.92 168 95 93 100 0.92", "Ga 57 (4 O) 3.93 30.9 27.6 27.6 28.5 0.60", "O 146 (InGa2) 3.98 4.39 4.38 4.14 4.52 0.71"]}, "run_times": ["r²SCAN ground state, with core levels and field gradients, in VASP, 2 runs (180 to 181 atoms): 557 to 672 s each on 16 vCPUs (AMD EPYC, Intel Xeon).", "LAK ground state, with core levels and field gradients, in VASP (181 atoms): 708 s on 16 vCPUs (Intel Xeon).", "HSE06 ground state, with core levels and field gradients, in VASP (181 atoms): 3,978 s on 16 vCPUs (AMD EPYC)."]}